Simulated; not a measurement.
{"title": "Si₄H₁₀(g) → Si₂H₅* + Si₂H₅*, at two bonded surface atoms (bare Si and bare Si) on otherwise H-covered Si(110)", "sort": "dissociative adsorption", "process": "epitaxy on Si from the vapour, or its doping, pretreatment or contamination", "equation": "Si₄H₁₀(g) → Si₂H₅* + Si₂H₅*", "surface": "H-covered Si(110): unreconstructed. Each dangling bond bears H, except at the reacting site. The site is two bonded surface atoms (Si and Si), which are bare. What it costs to uncover a site isn't counted. In the equation, * marks a group on the surface.", "molecules": ["n-tetrasilane"], "series": [{"series": "dissociative adsorption, as the reaction changes (crystal: Si; face: (110); cover of the other sites: H; at two bonded surface atoms (bare Si and bare Si))", "what_changes": "the reaction", "here": "Si₄H₁₀(g) → Si₂H₅* + Si₂H₅*"}, {"series": "dissociative adsorption, as the face changes (reaction: Si₄H₁₀(g) → Si₂H₅* + Si₂H₅*; crystal: Si; cover of the other sites: H)", "what_changes": "the face", "here": "(110), at two bonded surface atoms (bare Si and bare Si)"}, {"series": "dissociative adsorption, as the crystal changes (reaction: Si₄H₁₀(g) → Si₂H₅* + Si₂H₅*; face: (110); cover of the other sites: H; site: two bonded surface atoms)", "what_changes": "the crystal", "here": "Si, at two bonded surface atoms (bare Si and bare Si)"}], "method": {"slab": "The slab has 5 atomic layers, and was built at the bulk's r²SCAN+rVV10 lattice constants. Its lowest layer is held, as is the underside's ending of H. The top's reconstruction and cover were chosen, and weren't tested against others. For this record DFT relaxed all but the 24 held atoms of the slab's 82 (Si₆₀H₂₂), in a periodic cell of 11.53 by 10.87 Å at 90° (1.25 nm²) that is 27.5 Å high.", "dft": "Plane-wave PAW DFT in our DFT code, with a cutoff of 510 eV (around which the plane waves fade out), a 2×2 mesh of k-points shifted from Γ by 0.5 and 0.5 of a step, Gaussian smearing of 0.02 eV and a dipole correction. Each gas is one molecule in a box, at the same cutoff. Structures were converged on r²SCAN+rVV10's own forces, to 0.03 eV/Å unless a doubt says otherwise, by our optimiser, in which a learned potential only chooses the next point. Each energy is then a single point with a search for lower electronic states, magnetic ones included. The values in HSE06-D3(BJ), rev-vdW-DF2 and RPBE are such single points on r²SCAN+rVV10's structures, and not those methods' own minima or saddles. RPBE has no dispersion term, so can put a state that dispersion binds, as it does a large adsorbed molecule, far too high.", "search": "Paths were searched with the potential PET-MAD (PET-MAD-S 1.6, learned from r²SCAN without spin), with D3(BJ) added. From 2 choices of reacting atoms it relaxed 112 poses with the bonds half made, tried to climb from 22 of them to saddles, and drove the bonds from 10 other starts, and found 9 paths, repeats included. 4 of the lowest paths were then tried in DFT. The record gives one that runs downhill from the gas if there is one, and otherwise the lowest, preferring those without side reactions. Each saddle has a negative curvature in DFT, and was followed down on both sides. A lower path, or another reaction altogether, may exist. Any barrier between the gas and the path's start wasn't searched for in DFT.", "clusters": "A value “on a cluster” is the slab's in HSE06-D3(BJ), plus the named method's less HSE06-D3(BJ)'s on H22Si10, which is cut from each structure around the reacting atoms, with H on its 10 cut bonds. A gas is its own cluster. Those runs are our DFT code's, all-electron and scalar-relativistic, with the functionals in x2c-TZVPPall with added diffuse functions, and with no counterpoise correction. CCSD(T) is on restricted Hartree–Fock orbitals, with a frozen core and frozen natural orbitals, in x2c-TZVPPall, and MP2 adds the step to x2c-QZVPPall with diffuse functions, without extrapolating. Whatever the cluster leaves out, such as most of a molecule's binding by dispersion, stays the hybrid's. As a test of the cut, the change from r²SCAN+rVV10 to HSE06-D3(BJ) in the barrier differs by 0.04 eV between cluster and slab, or 7% of that value.", "zero_point_terms": "They are harmonic, from the vibrations of 14 atoms at and around the reacting bonds, with all the others held. Each is for r²SCAN+rVV10's own states, and needn't suit a method whose value is between others. None is given for a value whose free molecule isn't wholly among those atoms.", "warnings": "The optimiser's points go through the program's interface for dynamics, which can warn of a trajectory's energy whenever the search jumps to an unrelated structure. A real change of electronic state at a given structure shows against its single point, and is then listed as a doubt."}, "known_errors": ["This sort of step missed our check against measurements. Against 3 measured activation energies of hydrides' and HCl's sticking on Si(001) and Ge(001), with zero-point terms added and the lowest of our mechanisms for each, r²SCAN+rVV10 was off by 0.33 eV on average (98% of their mean size), and too low in each. On the same structures the error was 0.26 eV (77%) in HSE06-D3(BJ), 0.21 eV (62%) in rev-vdW-DF2, 0.19 eV (57%) in RPBE. An apparent activation energy of sticking is only a rough measure of the saddle's energy from the gas.", "In 94 random steps of this kind, a second search with two to four times the tries found a path more than 0.1 eV lower, or one with no barrier, in 6, where barriers averaged 1.0 eV. Six slower ones hadn't ended, and neither search can find a mechanism that wasn't among its routes.", "On our structures, mostly of non-metals, VASP's single points repeated 133 of r²SCAN+rVV10's barriers to 0.008 eV on average (1% of their mean size), and 159 reaction energies to 0.012 eV (1%). A finer k-mesh moved such values by under 0.01 eV on average (under 1%), and by 0.17 eV at most.", "Energies are electronic ones, extrapolated to no smearing, with no zero-point, thermal or entropy terms and no spin–orbit coupling. They hold for this slab and coverage, and the slab's size wasn't varied for this case."], "doubts": ["Some of these results are doubtful; see the notes after them."], "reacting_bonds": {"site_and_mechanism": "Si₂H₅ goes to a surface Si atom and Si₂H₅ to the other", "bonds_to_form": ["Si83–Si2", "Si84–Si5"], "bonds_to_break": ["Si83–Si84"]}, "outcome": "One saddle was found on the path.", "values": [{"quantity": "barrier", "definition": "The energy of the saddle less that of the path's start.", "eV": {"r²SCAN+rVV10": 0.53, "CCSD(T) on a cluster": 0.7, "HSE06-D3(BJ)": 0.58, "rev-vdW-DF2": 0.55, "RPBE": 0.56, "ωB97M-V on a cluster": 0.73}, "agreement": "The slab's 3 methods with dispersion span 0.05 eV, or 9% of r²SCAN+rVV10's value.", "zero_point_term_to_add_eV": {"r²SCAN+rVV10": -0.05}}, {"quantity": "saddle's energy from the gas", "definition": "The energy of the saddle less that of the reactants apart. It's negative where the saddle lies below the gas's level.", "eV": {"r²SCAN+rVV10": -0.19, "CCSD(T) on a cluster": -0.1, "HSE06-D3(BJ)": -0.43, "rev-vdW-DF2": -0.17, "RPBE": 0.94, "ωB97M-V on a cluster": -0.14}, "agreement": "The slab's 3 methods with dispersion agree on the sign, and span 0.26 eV, or 137% of r²SCAN+rVV10's value. RPBE, without dispersion, has the opposite sign to r²SCAN+rVV10."}, {"quantity": "reverse barrier", "definition": "The energy of the saddle less that of the path's end.", "eV": {"r²SCAN+rVV10": 2.4, "CCSD(T) on a cluster": 2.7, "HSE06-D3(BJ)": 2.48, "rev-vdW-DF2": 2.24, "RPBE": 2.14, "ωB97M-V on a cluster": 2.65}, "agreement": "The slab's 3 methods with dispersion span 0.24 eV, or 10% of r²SCAN+rVV10's value.", "zero_point_term_to_add_eV": {"r²SCAN+rVV10": -0.1}}, {"quantity": "largest rise", "definition": "Each method's own largest rise from one state to a later one, between the reactants and the products, among the states that it calculated. In r²SCAN+rVV10 it's from the path's start to the saddle.", "eV": {"r²SCAN+rVV10": 0.53, "CCSD(T) on a cluster": 0.7, "HSE06-D3(BJ)": 0.58, "rev-vdW-DF2": 0.55, "RPBE": 0.94, "ωB97M-V on a cluster": 0.73}, "agreement": "The slab's 3 methods with dispersion span 0.05 eV, or 9% of r²SCAN+rVV10's value.", "zero_point_term_to_add_eV": {"r²SCAN+rVV10": -0.05}}, {"quantity": "adsorption energy", "definition": "The energy of the path's start less that of the reactants apart. It's negative where the gas binds, before it reacts. Only places near the reacting sites were searched.", "eV": {"r²SCAN+rVV10": -0.71, "CCSD(T) on a cluster": -0.8, "HSE06-D3(BJ)": -1.01, "rev-vdW-DF2": -0.72, "RPBE": 0.38, "ωB97M-V on a cluster": -0.87}, "agreement": "The slab's 3 methods with dispersion agree on the sign, and span 0.30 eV, or 42% of r²SCAN+rVV10's value. RPBE, without dispersion, has the opposite sign to r²SCAN+rVV10."}, {"quantity": "reaction energy", "definition": "The energy of the path's end less that of the reactants apart. It's negative where the step releases energy. The product is the minimum in which this path ends, and may not be the lowest.", "eV": {"r²SCAN+rVV10": -2.59, "CCSD(T) on a cluster": -2.8, "HSE06-D3(BJ)": -2.92, "rev-vdW-DF2": -2.41, "RPBE": -1.2, "ωB97M-V on a cluster": -2.79}, "agreement": "The slab's 3 methods with dispersion agree on the sign, and span 0.51 eV, or 20% of r²SCAN+rVV10's value. RPBE, without dispersion, has the same sign as r²SCAN+rVV10."}, {"quantity": "reaction energy to the lowest product found", "definition": "The same equation's energy, to the lowest product of a separate search over sites and conformers, which a learned potential proposed and DFT relaxed. No path to that product was calculated. This case's series take this value. Its route or site, before it relaxed: Si₂H₅ goes to a surface Si atom and Si₂H₅ to the other. In it Si2 is bonded to Si4, Si5, Si14 and Si84; Si5 is bonded to Si3, Si2, Si17 and Si83; Si83 is bonded to H95, H96, Si91 and Si5; Si84 is bonded to H89, H90, Si85 and Si2.", "eV": {"r²SCAN+rVV10": -2.68, "HSE06-D3(BJ)": -2.99, "rev-vdW-DF2": -2.49, "RPBE": -1.28}, "agreement": "The slab's 3 methods with dispersion agree on the sign, and span 0.50 eV, or 19% of r²SCAN+rVV10's value. RPBE, without dispersion, has the same sign as r²SCAN+rVV10."}], "rate_constants": {"about": "log₁₀ of rates in s⁻¹ over one saddle at one site, by harmonic transition-state theory. Each takes its method's energies, and r²SCAN+rVV10's quantum vibrations of the atoms that the zero-point terms cover, with those under 50 cm⁻¹ raised to that. The spread is that of the methods with dispersion. It isn't the whole error, since tunnelling, other paths, anharmonic motion and the other atoms' entropy are left out. None is given where a barrier is too low for the theory, or from a molecule that the method binds by under 3kT. They haven't been checked against measurements, and aren't rates of growth or etching.", "tables": [{"of": "From the path's start over the saddle. The molecule can desorb instead, so this doesn't rank gases by how readily they react.", "rates": [{"celsius": 400, "log10_per_second": {"r²SCAN+rVV10": 9.2, "CCSD(T) on a cluster": 7.9, "HSE06-D3(BJ)": 8.8, "rev-vdW-DF2": 9.0, "RPBE": null, "ωB97M-V on a cluster": 7.6}, "spread_in_decades": 1.6}, {"celsius": 600, "log10_per_second": {"r²SCAN+rVV10": 10.0, "CCSD(T) on a cluster": 9.0, "HSE06-D3(BJ)": 9.7, "rev-vdW-DF2": 9.9, "RPBE": null, "ωB97M-V on a cluster": 8.8}, "spread_in_decades": 1.2}, {"celsius": 800, "log10_per_second": {"r²SCAN+rVV10": 10.5, "CCSD(T) on a cluster": 9.7, "HSE06-D3(BJ)": 10.3, "rev-vdW-DF2": 10.4, "RPBE": null, "ωB97M-V on a cluster": 9.6}, "spread_in_decades": 0.9}, {"celsius": 1000, "log10_per_second": {"r²SCAN+rVV10": 10.9, "CCSD(T) on a cluster": 10.2, "HSE06-D3(BJ)": 10.7, "rev-vdW-DF2": 10.8, "RPBE": null, "ωB97M-V on a cluster": 10.1}, "spread_in_decades": 0.8}]}, {"of": "Backwards from the path's end over the saddle.", "rates": [{"celsius": 400, "log10_per_second": {"r²SCAN+rVV10": -3.9, "CCSD(T) on a cluster": -6.2, "HSE06-D3(BJ)": -4.6, "rev-vdW-DF2": -2.7, "RPBE": -2.0, "ωB97M-V on a cluster": -5.8}, "spread_in_decades": 3.5}, {"celsius": 600, "log10_per_second": {"r²SCAN+rVV10": 0.1, "CCSD(T) on a cluster": -1.7, "HSE06-D3(BJ)": -0.4, "rev-vdW-DF2": 1.0, "RPBE": 1.6, "ωB97M-V on a cluster": -1.4}, "spread_in_decades": 2.7}, {"celsius": 800, "log10_per_second": {"r²SCAN+rVV10": 2.6, "CCSD(T) on a cluster": 1.2, "HSE06-D3(BJ)": 2.2, "rev-vdW-DF2": 3.3, "RPBE": 3.8, "ωB97M-V on a cluster": 1.4}, "spread_in_decades": 2.1}, {"celsius": 1000, "log10_per_second": {"r²SCAN+rVV10": 4.3, "CCSD(T) on a cluster": 3.1, "HSE06-D3(BJ)": 4.0, "rev-vdW-DF2": 5.0, "RPBE": 5.4, "ωB97M-V on a cluster": 3.3}, "spread_in_decades": 1.9}]}]}, "notes": ["HSE06-D3(BJ)'s values, and those on a cluster that build on them, are less sure, since the program warned of the path's start (dispersion reference change)."], "states": {"about": "All of these are r²SCAN+rVV10's, unless a key names another method. An atom's number is its place in the cell, and a bonded neighbour is any atom within about 1.3 times the sum of the covalent radii, which at a saddle can be a mere contact. Energies count from the surface before the step, with any arriving gas far away. An imaginary wavenumber is from DFT's curvature along a direction that the optimiser's model gave, so its size is a lower limit. Stiff vibrations are the harmonic ones above 1300 cm⁻¹, of the atoms around the reacting bonds alone. Bader's charges are left out where their basins were doubtful, and on a slab with covalent bonds between like atoms, where their signs can mislead. Löwdin's are on another scale, and are too positive by the electrons that their orbitals miss, as their mean shows. A slab's gap and edges are those of the whole thin slab at its k-points, surface states and underside included, so they aren't the material's own. Those points omit Γ, so they can overstate even the slab's gap, and serve only to compare states. Where a molecule has no bound empty level, its LUMO is a state of its box. The dipole is the whole cell's, and is positive where its positive end is on top.", "in_order": [{"state": "the surface before the step", "is": "a minimum", "bonded_neighbours_Å": {"Si2": "Si5 2.28, Si4 2.37, Si14 2.41", "Si5": "Si2 2.28, Si17 2.32, Si3 2.34"}, "loewdin_charges_e": {"Si2": -0.14, "Si5": 0.22, "mean of all atoms": 0.04}, "gap_eV": {"r²SCAN+rVV10": 1.0, "HSE06-D3(BJ)": 1.41}, "band_edges_from_the_vacuum_eV": {"r²SCAN+rVV10": {"highest_filled": -5.14, "lowest_empty": -4.15}, "HSE06-D3(BJ)": {"highest_filled": -5.35, "lowest_empty": -3.94}}, "dipole_e_Å": -0.07}, {"state": "the arriving gas", "is": "a molecule of Si₄H₁₀", "lengths_Å": {"Si83–Si84": 2.34}, "stiff_vibrations_per_cm": [2191, 2192, 2194, 2203], "bonded_neighbours_Å": {"Si83": "H95 1.49, H96 1.49, Si91 2.34, Si84 2.34", "Si84": "H89 1.49, H90 1.49, Si85 2.34, Si83 2.34"}, "loewdin_charges_e": {"Si83": 0.24, "Si84": 0.24, "mean of all atoms": 0.05}, "homo_lumo_gap_eV": {"r²SCAN+rVV10": 5.79, "HSE06-D3(BJ)": 6.35}}, {"state": "the path's start", "is": "a minimum", "energy_eV": -0.71, "lengths_Å": {"Si83–Si2": 3.55, "Si84–Si5": 3.12, "Si83–Si84": 2.34}, "stiff_vibrations_per_cm": [1762, 2131, 2204, 2219], "bonded_neighbours_Å": {"Si2": "Si5 2.32, Si4 2.37, Si14 2.38", "Si5": "H90 1.83, Si2 2.32, Si17 2.35, Si3 2.35", "Si83": "H96 1.48, H95 1.50, Si91 2.34, Si84 2.34", "Si84": "H89 1.49, H90 1.56, Si83 2.34, Si85 2.35"}, "loewdin_charges_e": {"Si2": -0.23, "Si5": 0.25, "Si83": 0.23, "Si84": 0.32, "mean of all atoms": 0.04}, "gap_eV": {"r²SCAN+rVV10": 1.31, "HSE06-D3(BJ)": 1.75}, "dipole_e_Å": 0.17, "other_bonds_since_the_reactants": "Si5–H90 formed"}, {"state": "the saddle", "is": "a saddle", "energy_eV": -0.19, "lengths_Å": {"Si83–Si2": 2.53, "Si84–Si5": 2.55, "Si83–Si84": 2.54}, "angles_deg": {"Si84–Si83–Si2": 79, "Si83–Si84–Si5": 94}, "imaginary_wavenumber_per_cm": 227, "stiff_vibrations_per_cm": [1371, 1861, 2076, 2126], "bonded_neighbours_Å": {"Si2": "Si4 2.36, Si5 2.36, Si14 2.40, Si83 2.53", "Si5": "H90 1.65, Si3 2.35, Si2 2.36, Si17 2.36, Si84 2.55", "Si83": "H96 1.50, H95 1.54, Si91 2.34, Si2 2.53, Si84 2.54", "Si84": "H89 1.50, H90 1.75, Si85 2.35, Si83 2.54, Si5 2.55"}, "loewdin_charges_e": {"Si2": -0.04, "Si5": 0.19, "Si83": 0.23, "Si84": 0.17, "mean of all atoms": 0.04}, "gap_eV": {"r²SCAN+rVV10": 1.64, "HSE06-D3(BJ)": 2.07}, "dipole_e_Å": -0.12, "other_bonds_since_the_reactants": "Si5–H90 formed"}, {"state": "the path's end", "is": "a minimum", "energy_eV": -2.59, "lengths_Å": {"Si83–Si2": 2.36, "Si84–Si5": 2.36, "Si83–Si84": 3.85}, "stiff_vibrations_per_cm": [2160, 2168, 2192, 2197], "bonded_neighbours_Å": {"Si2": "Si5 2.35, Si4 2.35, Si83 2.36, Si14 2.37", "Si5": "Si2 2.35, Si3 2.35, Si84 2.36, Si17 2.37", "Si83": "H96 1.49, H95 1.49, Si91 2.34, Si2 2.36", "Si84": "H90 1.49, H89 1.49, Si85 2.34, Si5 2.36"}, "loewdin_charges_e": {"Si2": 0.01, "Si5": 0.01, "Si83": 0.23, "Si84": 0.23, "mean of all atoms": 0.04}, "gap_eV": {"r²SCAN+rVV10": 2.04, "HSE06-D3(BJ)": 2.47}, "dipole_e_Å": -0.06}]}, "structures": {"about": "Positions in Å of the reacting groups and the atoms that hold them, with the vacuum along +z. The slab is periodic in its plane, so two bonded atoms may be printed a cell apart. The minima and saddles are r²SCAN+rVV10's.", "the path's start": "Si2 3.79 1.14 15.17; Si3 7.68 1.38 14.86; Si4 2.00 2.66 14.86; Si5 5.61 2.47 14.63; Si14 3.86 0.05 13.05; Si17 5.75 4.11 12.95; Si83 4.28 2.14 18.55; Si84 5.77 3.62 17.52; Si85 5.37 5.74 18.47; H86 6.05 5.69 19.79; H87 5.89 6.89 17.69; H88 3.91 5.88 18.68; H89 7.19 3.22 17.66; H90 5.58 3.71 15.97; Si91 4.81 -0.14 18.52; H92 3.70 -0.97 17.98; H93 6.05 -0.36 17.74; H94 5.08 -0.57 19.92; H95 4.39 2.64 19.96; H96 2.90 2.47 18.10", "the saddle": "Si2 3.87 1.29 15.05; Si3 7.73 1.36 14.89; Si4 1.99 2.71 14.87; Si5 5.78 2.65 14.83; Si14 3.81 0.01 13.01; Si17 5.77 4.10 12.96; Si83 3.77 1.10 17.56; Si84 5.31 3.10 17.29; Si85 4.73 5.08 18.42; H86 5.07 4.80 19.84; H87 5.54 6.24 17.96; H88 3.29 5.38 18.32; H89 6.63 2.74 17.90; H90 6.09 3.85 15.92; Si91 4.90 -0.75 18.46; H92 4.31 -2.03 17.96; H93 6.36 -0.76 18.18; H94 4.71 -0.71 19.93; H95 3.69 1.94 18.85; H96 2.31 0.72 17.55", "the path's end": "Si2 3.84 1.36 14.95; Si3 7.68 1.35 14.85; Si4 1.93 2.73 14.85; Si5 5.77 2.71 14.95; Si14 3.84 -0.01 13.02; Si17 5.77 4.09 13.02; Si83 3.50 0.62 17.16; Si84 6.10 3.46 17.16; Si85 4.70 4.86 18.41; H86 4.92 4.50 19.83; H87 5.10 6.28 18.22; H88 3.26 4.70 18.09; H89 6.13 2.15 17.88; H90 7.49 3.99 17.27; Si91 4.91 -0.77 18.41; H92 4.53 -2.19 18.23; H93 6.35 -0.60 18.09; H94 4.69 -0.40 19.83; H95 3.45 1.93 17.87; H96 2.12 0.06 17.26"}, "notes_on_the_results": {"doubts": ["Another proposed path, which might be lower, came to nothing in DFT. It reacted in another way first.", "In the saddle the molecule comes within 2.9 Å of its periodic image, so the values are those of a crowded layer."]}, "run_times": ["relaxations with the learned potential PET-MAD and D3(BJ) (82 atoms): 29 s on 8 vCPUs (AMD EPYC).", "search for the step's paths with the learned potential PET-MAD and D3(BJ) (96 atoms): 1,902 s on 16 vCPUs (AMD EPYC).", "r²SCAN+rVV10 relaxation in our DFT code, with the learned potential PET-MAD choosing the steps, 7 runs (82 to 96 atoms): 28 to 135 s each on 16 vCPUs (AMD EPYC, Intel Xeon).", "r²SCAN+rVV10 single point in our DFT code, with a search for lower electronic states, 10 runs (82 to 96 atoms): 67 to 178 s each on 16 vCPUs (AMD EPYC, AMD EPYC 9755, Intel Xeon, Intel Xeon 6975P-C).", "r²SCAN+rVV10 relaxation of a molecule in our DFT code, with the learned potential PET-MAD choosing the steps (14 atoms): 49 s on 8 vCPUs (AMD EPYC).", "r²SCAN+rVV10 single point of a molecule in our DFT code, with a search for lower electronic states (14 atoms): 30 s on 8 vCPUs (AMD EPYC).", "r²SCAN+rVV10 search for saddles and their ends in our DFT code, with the learned potential PET-MAD choosing the steps (96 atoms): 2,351 s on 16 vCPUs (AMD EPYC).", "search for the lowest product with the learned potential PET-MAD and D3(BJ) (96 atoms): 251 s on 16 vCPUs (Intel Xeon).", "rev-vdW-DF2 single point in our DFT code, with a search for lower electronic states, 2 runs (82 to 96 atoms): 45 to 62 s each on 16 vCPUs (AMD EPYC, Intel Xeon 6975P-C).", "RPBE single point in our DFT code, with a search for lower electronic states, 2 runs (82 to 96 atoms): 38 to 67 s each on 16 vCPUs (AMD EPYC, AMD EPYC 9755).", "HSE06-D3(BJ) single point in our DFT code, with a search for lower electronic states (96 atoms): 15 s on one H100.", "ωB97M-V single point in our DFT code, with a search for lower electronic states (96 atoms): 39 s on one H100.", "rev-vdW-DF2 single point of a molecule in our DFT code, with a search for lower electronic states (14 atoms): 22 s on 8 vCPUs (AMD EPYC).", "RPBE single point of a molecule in our DFT code, with a search for lower electronic states (14 atoms): 12 s on 8 vCPUs (AMD EPYC).", "HSE06-D3(BJ) single point of a molecule in our DFT code, with a search for lower electronic states (14 atoms): 49 s on 8 vCPUs (Intel Xeon).", "HSE06-D3(BJ) single point in our DFT code, with a search for lower electronic states (82 atoms): 13 s on one H200.", "rev-vdW-DF2 single points on 3 structures in our DFT code, with a search for lower electronic states (96 atoms): 141 s on 16 vCPUs (AMD EPYC).", "RPBE single points on 3 structures in our DFT code, with a search for lower electronic states (96 atoms): 147 s on 16 vCPUs (Intel Xeon).", "HSE06-D3(BJ) single points on 3 structures in our DFT code, with a search for lower electronic states (96 atoms): 1,705 s on 16 vCPUs (AMD EPYC 9755).", "r²SCAN+rVV10 force constants by finite differences in our DFT code, 4 runs (82 to 96 atoms): 258 to 970 s each on 16 vCPUs (AMD EPYC, Intel Xeon).", "r²SCAN+rVV10 force constants by finite differences in our DFT code (14 atoms): 443 s on 8 vCPUs (Intel Xeon).", "single points of a molecule or a capped cluster in HSE06-D3(BJ), ωB97M-V, r²SCAN+rVV10, in a triple-zeta basis, in our DFT code, 5 runs (14 to 32 atoms): 10 to 140 s each on 8 vCPUs (AMD EPYC, Intel Xeon).", "CCSD(T) of a molecule or a capped cluster in a triple-zeta basis, with MP2 in a quadruple-zeta one, in our DFT code (18 atoms): 57 s on 16 vCPUs (AMD EPYC).", "CCSD(T) of a molecule or a capped cluster in a triple-zeta basis, with MP2 in a quadruple-zeta one, in our DFT code (14 atoms): 159 s on 8 vCPUs (Intel Xeon).", "CCSD(T) of a molecule or a capped cluster in a triple-zeta basis, with MP2 in a quadruple-zeta one, in our DFT code, 3 runs (32 atoms): 334 to 424 s each on 32 vCPUs (AMD EPYC 9755, Intel Xeon)."]}